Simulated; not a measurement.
{"formula": "MnTe2", "space_group": "Pa-3", "property": "pair of antisites", "of": {"defect": "Mn and Te on each other's sites", "ends_as": "another defect, in which an exchanged atom lies far from the site that it was given", "charge": 0}, "method": {"name": "r²SCAN+rVV10 supercell, relaxed in a fixed cell", "program": "dft", "known_error": "It wasn't checked against measurement; in our tests larger cells changed it by up to 0.52 eV, and may change it by more where the two atoms aren't neighbours or leave their sites."}, "notes": ["Two nearby atoms of unlike elements, from among Mn and Te, were exchanged in an antiferromagnetic supercell of 48 atoms that repeats every 11.9 Å, and all atoms were relaxed in the fixed cell.", "The values leave out spin–orbit coupling.", "The remaining notes are on the crystal's structure and ground state.", "r²SCAN+rVV10 can give a metal moments that are too large, or that the real one lacks, and can choose the wrong order.", "r²SCAN's large moments on Mn made several metals' volumes over 5% too large in our tests."], "caution": "The crystal's structure or ground state is in some doubt; see the notes after the results.", "structure": {"cell": {"a": 6.898}, "sites": [["Mn", "4a", 0, 0, 0], ["Te", "8c", 0.3837, 0.3837, 0.3837]], "relaxed_in": "r²SCAN+rVV10", "starting_structure": "a measured one from the Crystallography Open Database"}, "values": {"energy_to_exchange_two_nearby_atoms_eV": 3.98}, "ground_state": {"method": "r²SCAN+rVV10", "program": "dft", "energy_above_hull_meV_per_atom": 0, "magnetic_order": "antiferromagnetic"}, "notes_on_the_results": {"notes": ["The cheapest pair that stays exchanged is Mn–Te (4.39 Å), whose exchange takes 3.98 eV.", "The exchanged Mn ends 2.1 Å from the site that it was given, so the energy is that of what the swap turns into, and not of a plain pair of antisites. The distances that shorten by 0.4 Å or more, to under 3.6 Å, are 2 Mn–Te from 3.91 to 2.65 Å, 1 Mn–Te from 4.24 to 2.63 Å and 1 Mn–Te from 3.90 to 2.83 Å. In all, 1 Mn and 2 Te move by 0.6 to 2.1 Å.", "The exchanged atoms' moments: Mn +3.9 μB, against +4.4 on its own site. Each is counted in a sphere whose size follows the atom's shortest bond, so part of a change can come from that. It has a net moment of 0.29 μB.", "One Mn lies 6.7 Å away, about as far as the supercell reaches, yet its bond to one Te, which is 4.4 Å from the defect, goes from 2.89 to 2.73 Å. So the distortion may be that of the defect and its copies together, and a lone one's may differ. A learned potential (PET-OMat) gave DFT its first guesses, and found no other low minimum by pushing the atoms around this pair, leaving aside any in which it goes back. Also relaxed: Mn–Te (4.58 Å) from a pushed guess, 0.56 eV higher; Mn–Te (4.58 Å) from its first guess, 0.74 eV higher. That comparison is only on the relaxation's coarser k-points. Mn–Te (2.86 Å) and Mn–Te (2.89 Å) don't count, since on relaxing one of the two atoms goes back to its own site. But the exchange of Mn–Te (2.86 Å) then leaves another defect, with an atom of Mn 2.1 Å from the nearest Mn site. That takes only about 2.0 eV, on the relaxation's k-points and with no further check, so the crystal may disorder more easily than its swap suggests.", "The remaining notes are on the crystal's structure and ground state.", "In its magnetic order, a distortion strains the crystal by up to 0.3%, which is averaged out in the structure that is given.", "The ground state's bands, in r²SCAN+rVV10, touch or overlap only slightly, and that functional can close a real gap."]}, "run_times": {"this_property": ["The learned potential PET-OMat, relaxations of a supercell with an antisite pair, 2 runs (48 atoms, 2 defect positions): 45 to 78 s each on 16 vCPUs (AMD EPYC).", "r²SCAN+rVV10 relaxation in a fixed cell, 6 runs (48 atoms, 16 k-points, spin-polarised): from 2.4 min (6 steps) to 10 min (19 steps) on 16 vCPUs (AMD EPYC), summing to 37 min.", "r²SCAN+rVV10 single point, 8 runs (spin-polarised): from 12 s (12 atoms, 64 k-points) to 6.5 min (48 atoms, 108 k-points) on 16 vCPUs (AMD EPYC), summing to 15 min.", "Together these used 14 vCPU-hours.", "Its runs, timed or not, include those on the perfect crystal."]}}